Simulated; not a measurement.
{"step": "Si(CH3)(OC(CH3)(CHC(CH3)(O)))* → acac* + SiCH3*", "abbreviations": {"acac": "acetylacetonate, C5H7O2"}, "face": "Ni(111)", "about": "Part of a network of reactions for the thermal atomic layer deposition of Ni on itself. The slab was cut from the crystal at rev-vdW-DF2's lattice (a = 3.497 Å), and is 6.1 Å thick, with its lowest 50% of atoms held. It's a magnet in rev-vdW-DF2, with up to 0.7 μB on an atom, and the learned potentials that proposed its structures take no spin. In rev-vdW-DF2's tests of this slab with Cl, CO and an adatom, a finer k-mesh than the energies' moved an energy of adsorption by up to 0.01 eV (0.8%), a wider cell (where the site was the same) by 0.007 eV (0.4%), and more held layers by 0.01 eV (0.6%), where the percentages are of those energies' mean size. r²SCAN+rVV10 makes the clean slab a stronger magnet than rev-vdW-DF2 does (0.81 μB an atom against 0.65), and can stand apart on it: counted from CH₄ and H₂, it puts a C atom 0.48 eV higher, against at most 0.13 on the pure metals without spin.", "method": "Plane-wave PAW DFT in our DFT code. rev-vdW-DF2 made the structures and vibrations, from starts that learned potentials proposed, and r²SCAN+rVV10, optB88-vdW and RPBE are single points on those structures. optB88-vdW is close kin to rev-vdW-DF2, so their agreement shows little, and RPBE has no dispersion, so it binds large fragments too weakly. A star marks what is adsorbed. Each fragment is alone in its cell on a clean face, where a film that grows is crowded and rough. Energies are electronic, with no zero-point energy unless they say so. The slab is Ni64, with its lowest 32 atoms held, in a cell of 0.85 nm² by 22.5 Å, with a dipole correction. Its k-mesh is 2×2 shifted for structures and 3×3 shifted for energies, which are extrapolated from a Gaussian smearing of 0.2 eV. Each energy had a search for lower electronic states. rev-vdW-DF2's also tested for a magnet, and the other methods have spin only where it found one. Wavenumbers are with the slab held still, so by the reduced mass the stretch of a bond to one of its atoms is too low, by up to about half where that atom is much the lighter. Reactants and products are each at their lowest found, and apart, from runs that aren't among those timed here. Atoms count as bonded within 1.22 times the sum of their covalent radii plus 0.1 Å, and hollows of different stacking aren't told apart.", "search": "The learned potential PET-MAD began 18 scans and 40 guesses with the bonds half made, and refined the lowest, which it also tried at 24 other places. Another learned potential climbed from 32 copies of the lowest tops. DFT tried 4 of the lowest paths, and a lower one may exist. Moves between sites and conformers are taken to be faster than the step. One calculator jumped between all these structures, which is the likely cause of any warning on its trajectory's energy.", "known_errors": ["Against 15 barriers of small molecules on Ru, Rh, Ir and NiAl, derived from measurements (three are those of functionals that match molecular beams, one of them RPBE), the mean absolute error was 0.41 eV (46% of the mean size) in rev-vdW-DF2, 0.50 (55%) in r²SCAN+rVV10, 0.35 (39%) in optB88-vdW and 0.16 (18%) in RPBE. On average rev-vdW-DF2 put the 7 from the gas 0.56 eV (77%) too low, the 5 splittings on the surface 0.29 eV (31%) too low and the 3 recombinations 0.28 eV (22%) too high. In rev-vdW-DF2, 29 differences between them of over 0.2 eV (0.87 on average) were 58% off, and 86% had the right sign. So rev-vdW-DF2 missed our pass mark (0.2 eV and 25%, with differences under 50% off and 85% right in sign). RPBE met it. Trends between faces are barely tested. No measured case had a halogen, a precursor or a large ligand, or was on Mo or a silicide.", "A random 162 steps were searched again on PET-MAD alone, about three times as hard and from another seed. In rev-vdW-DF2 its top was over 0.1 eV lower (about 14% of a typical barrier) in 24, and that much higher in 11. Only 10 of the lower ones were converged saddles that lead to the products, and those were at most 0.5 eV lower.", "As a test of the program alone, VASP made r²SCAN+rVV10 single points on the same structures for 1099 steps of smaller fragments without spin. Its barriers differed from our DFT code's by a mean 0.004 eV (0.6% of their mean size), and by at most 0.03."], "outcome": "The top is a saddle that was converged on DFT's forces, with a negative curvature along its mode. DFT relaxations from its two sides gave the structures before and after it. Those could stop at 0.05 eV/Å, so either may be a shelf and no true minimum.", "top_above_the_reactants_eV": {"rev-vdW-DF2": 0.69, "r²SCAN+rVV10": 0.65, "optB88-vdW": 0.71, "RPBE": 0.68, "range": "0.06 eV, 9% of their mean size (0.06 eV without RPBE)"}, "reaction_energy_eV": {"rev-vdW-DF2": 0.34, "r²SCAN+rVV10": 0.22, "optB88-vdW": 0.39, "RPBE": 0.24, "range": "0.17 eV, 57% of their mean size (0.17 eV without RPBE)", "signs": "agree"}, "rates": {"about": "By transition-state theory, at kT/h over the highest in free energy of the top and the two sides, with no tunnelling, diffusion or count of equivalent paths. Where two fragments meet, a constant is per site, and is to be multiplied by both coverages. The adsorbate's atoms vibrate harmonically on a rigid slab, with imaginary modes and those under 50 cm⁻¹ raised to that, which understates the entropy of what is loosely bound.", "°C": [200, 300, 400], "forward": {"rev-vdW-DF2_zero_point_change_to_the_top_eV": -0.02, "rev-vdW-DF2_prefactor_over_the_top_at_300_°C_per_s": "3.2e+12", "log10_rate_constant_per_s": {"rev-vdW-DF2": [5.4, 6.7, 7.6], "r²SCAN+rVV10": [5.8, 7.0, 7.8], "optB88-vdW": [5.2, 6.5, 7.4], "RPBE": [5.5, 6.8, 7.6], "range": [0.6, 0.5, 0.4], "range_without_RPBE": [0.6, 0.5, 0.4]}}, "backward": {"rev-vdW-DF2_zero_point_change_to_the_top_eV": -0.01, "rev-vdW-DF2_prefactor_over_the_top_at_300_°C_per_s": "9.5e+11", "log10_rate_constant_per_s": {"rev-vdW-DF2": [8.4, 9.0, 9.5], "r²SCAN+rVV10": [7.4, 8.2, 8.8], "optB88-vdW": [8.7, 9.2, 9.6], "RPBE": [7.4, 8.2, 8.8], "range": [1.3, 1.0, 0.8], "range_without_RPBE": [1.3, 1.0, 0.8]}}}, "in_rev-vdW-DF2": {"apart": {"Si(CH3)(OC(CH3)(CHC(CH3)(O)))*": "Si to 3 Ni; C to 1 Ni (×2); C to 2 Ni; O to 2 Ni", "acac*": "C to 1 Ni (×2); O to 2 Ni (×2); C to 2 Ni", "SiCH3*": "Si to 3 Ni"}, "along_the_path": {"before": {"eV_against_the_top_on_the_structures_mesh": -0.19, "parting_Si5–O6_Å": 1.75, "bonded": "Si to 3 Ni; C to 1 Ni (×3); O to 2 Ni"}, "top": {"eV_against_the_top_on_the_structures_mesh": 0.0, "parting_Si5–O6_Å": 2.39, "bonded": "Si to 3 Ni; O to 1 Ni; C to 1 Ni (×3); O to 2 Ni"}, "after": {"eV_against_the_top_on_the_structures_mesh": -0.25, "parting_Si5–O6_Å": 3.93, "bonded": "Si to 3 Ni; O to 2 Ni (×2); C to 1 Ni (×2); C to 2 Ni"}}, "at_the_top": {"bonds_to_the_slab_Å": {"Si5–Ni(s)": [2.16, 2.17, 2.28], "O6–Ni(s)": [2.01], "C7–Ni(s)": [2.04], "C12–Ni(s)": [2.12], "C14–Ni(s)": [2.02], "O19–Ni(s)": [2.0, 2.02]}, "own_bonds_Å": {"C1–Si5": 1.87, "O6–C7": 1.34, "C7–C8": 1.51, "C7–C12": 1.47, "C12–C14": 1.46, "C14–C15": 1.51, "C14–O19": 1.35}, "bader_charge_e": -0.24, "bader_charges_e": {"C1": -0.72, "Si5": 1.38, "O6": -1.07, "C7": 0.56, "C8": 0.01, "C12": -0.14, "C14": 0.52, "C15": 0.02, "O19": -1.03}, "work_function_eV": {"clean": 5.33, "with_it": 3.96}, "d_band_centre_of_the_bonded_atoms_when_clean_eV": -1.46, "moment_of_the_cell_μB": {"clean": 41.45, "with_it": 39.25}, "largest_move_of_a_slab_atom_Å": 0.15, "wavenumbers_cm-1": "33 91 112 118 129 135 148 169 181 208 222 233 253 259 287 296 301 366 384 450 482 543 609 709 715 750 796 833 883 941 977 988 992 1103 1161 1206 1226 1240 1337 1340 1372 1387 1389 1405 1407 1416 1417 2895 2902 2942 2950 2972 3007 3016 3022 3027 3031", "structure_Å": "C1 0.00 0.00 3.52; H2 -0.86 0.55 3.93; H3 0.92 0.38 3.99; H4 -0.11 -1.07 3.74; Si5 0.06 0.22 1.66; O6 -0.03 2.58 2.01; C7 0.99 3.45 2.07; C8 2.20 2.99 2.87; H9 1.90 2.90 3.93; H10 3.04 3.68 2.79; H11 2.54 1.99 2.53; C12 0.79 4.90 1.98; H13 1.63 5.46 2.41; C14 -0.45 5.66 1.98; C15 -0.57 6.82 2.94; H16 0.37 7.39 3.01; H17 -1.38 7.50 2.62; H18 -0.82 6.42 3.94; O19 -1.61 5.07 1.63; Ni(s) -1.25 -0.31 0.02; Ni(s) 1.36 -0.32 0.02; Ni(s) 0.03 1.90 0.12; Ni(s) 1.33 4.00 0.14; Ni(s) 0.10 6.15 0.10; Ni(s) -2.43 6.11 0.10; Ni(s) -1.30 3.95 0.01"}}, "doubts": ["Some of these results are doubtful; see the notes after them."], "notes_on_the_results": {"doubts": ["On a rigid slab the saddle has no imaginary mode, so its lowest one is left out of the rates."]}, "run_times": ["a search for a fragment's poses with the learned potential PET-MAD (83 atoms): 963 s on 16 vCPUs (Intel Xeon).", "a search for a step's saddles with the learned potential PET-MAD (83 atoms): 1,372 s on 16 vCPUs (Intel Xeon).", "rev-vdW-DF2 search for a saddle and its ends in our DFT code, with the learned potential PET-MAD choosing the steps, 2 runs (83 atoms): 570 to 1,425 s each on 16 vCPUs (AMD EPYC).", "rev-vdW-DF2 relaxation of a slab in our DFT code (64 atoms): 78 s on 16 vCPUs (AMD EPYC).", "rev-vdW-DF2 single point on a slab in our DFT code, with a search for lower electronic states, 3 runs (64 to 83 atoms): 145 to 214 s each on 16 vCPUs (AMD EPYC, Intel Xeon).", "r²SCAN+rVV10 single point on a slab in our DFT code, with a search for lower electronic states, 2 runs (64 to 83 atoms): 550 to 882 s each on 16 vCPUs (AMD EPYC, Intel Xeon).", "optB88-vdW single point on a slab in our DFT code, with a search for lower electronic states, 2 runs (64 to 83 atoms): 158 to 257 s each on 16 vCPUs (AMD EPYC).", "RPBE single point on a slab in our DFT code, with a search for lower electronic states, 2 runs (64 to 83 atoms): 183 to 316 s each on 16 vCPUs (AMD EPYC, Intel Xeon).", "searches for saddles and their ends with a learned potential, and not DFT (83 atoms): 8 s on one shared H100.", "rev-vdW-DF2 force constants of an adsorbate by finite differences in our DFT code, 4 runs (83 atoms): 1,285 to 2,932 s each on 16 vCPUs (AMD EPYC, Intel Xeon)."]}